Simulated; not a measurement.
{"material": "amorphous Hf₀.₈Al₀.₂O₁.₉ on InP", "family": "amorphous insulators on silicon, germanium and other cubic channels", "design": {"channel": "InP", "host": "Hf", "guest": "Al", "share": 0.2, "nitrogen": 0}, "what": "one periodic stack of amorphous Hf₀.₈Al₀.₂O₁.₉ and InP(001), with two interfaces", "formula": "Al10Hf40In48O107P40", "method": "A stack is periodic, with two abrupt interfaces on InP(001), and has no native oxide, interlayer, hydrogen or fixed charge. Both of the channel's faces end in In. The insulator has just enough extra anions to take the electrons of the faces' cut bonds. The insulator was melted and quenched between the faces by the learned potential PET-MAD, with every mass set to 25 u, under restraints that keep the channel whole, its back bonds free of anions, the anions apart and the film unpolarised. Then r²SCAN relaxed it for up to about eight steps at one k-point, with the channel's inner planes held, and lined up the two sides by the potentials at their atoms. The insulator's edges are medians over 6 cells of the glass alone, which PET-MAD quenched and r²SCAN relaxed. They are from PBE0 with 1/ε∞ of exact exchange, in one snapshot of PET-MAD's zero-point and 300 K vibrations. The channel's edges are HSE06's at r²SCAN's lattice, with the valence edge raised as spin–orbit coupling raises r²SCAN's. The code is our DFT code, but for the channel's lattice and spin–orbit shift and the glass's ε∞, which are VASP's.", "check_against_measurements": {"summary": "This method failed its check, against internal photoemission from one group on 12 channels and photoemission from seven groups on silicon. Between channels, a change in the insulator's conduction edge over the channel's valence edge was 0.68 eV off (root mean square), where 0.5 was allowed and predicting no change gives 0.70. A change of insulator was 0.69 eV off for electrons, against 0.64, and 0.87 for holes, against 0.92. Without silica, both were about twice as far off as predicting no change. Against internal photoemission, the conduction edges of insulators other than silica lay 0.5 eV too low on silicon, on average, and 0.5 eV too high on germanium. Barriers for holes were 0.7 eV too high on average, and Al₂O₃'s and HfO₂'s on silicon 0.9 to 2.3 eV too high. Nine of the alloy channels weren't compared, SiGe among them. The channel's gap, which the barrier for electrons subtracts, is unchecked, as are the density, the permittivity and the bonds.", "properties": {}}, "caveats": ["The potential feels no long-range field, and it sets where the ions near the interface end up, and so the interface's dipole. Melting eight pairs again in r²SCAN moved their mean barriers by up to 0.7 eV, and the standard errors leave that out.", "A stack has a gap if r²SCAN gives it over 0.3 eV at its one k-point. The others are averaged in, and the mean is unsound if they are the majority.", "By our own rule, a cell is partly crystallised if its cations' strongest Bragg peak is over half a perfect crystal's. Glassy ones have 0.15 to 0.4 of it, and some lie between.", "The hybrid's gaps of these glasses can miss those of real films by about 2 eV either way. Silica's is 9.9 eV against a measured 8.9 (Afanas'ev and Stesmans, 2000)."], "this_stack": {"electron_barrier_ev": 2.571, "hole_barrier_ev": 2.49, "r2scan_gap_at_one_k_point_ev": 1.645}, "mean_of_all_stacks": {"electron_barrier_ev": 2.784, "hole_barrier_ev": 2.277, "percent_with_a_gap": 100.0}, "partly_crystallised": false, "strongest_bragg_peak_of_the_cations": 0.22, "mean_atom_of_the_channel_faces": {"bonds_to_insulator_anions": 2.438, "bonds_to_insulator_cations": 0.062, "bonds_along_the_face": 0.0, "share_with_under_four_bonds": 0.0}, "largest_force_left_ev_angstrom": 0.228, "quench_ps": 13.8, "structure_from_learned_potential": {"lattice_angstrom": [[11.81, 0.0, 0.0], [0.0, 11.81, 0.0], [0.0, 0.0, 31.626]], "sites_fractional": [["In", 0.9987, 0.0073, 0.467], ["In", 0.2396, 0.2145, 0.464], ["In", 0.0376, 0.4913, 0.4901], ["In", 0.2283, 0.7359, 0.4621], ["In", 0.4688, 0.9595, 0.4639], ["In", 0.7785, 0.29, 0.4778], ["In", 0.5125, 0.5415, 0.4734], ["In", 0.768, 0.7319, 0.4607], ["P", 0.1285, 0.3716, 0.4284], ["P", 0.3856, 0.119, 0.4184], ["P", 0.1169, 0.877, 0.4162], ["P", 0.3714, 0.6232, 0.4188], ["P", 0.6258, 0.3871, 0.4299], ["P", 0.8711, 0.1405, 0.4265], ["P", 0.6291, 0.8693, 0.4227], ["P", 0.8924, 0.5978, 0.421], ["In", 0.9999, 0.2534, 0.3757], ["In", 0.2489, 0.9967, 0.3728], ["In", 0.9927, 0.7433, 0.3746], ["In", 0.2474, 0.4954, 0.3743], ["In", 0.5091, 0.2584, 0.3761], ["In", 0.7512, 0.0043, 0.3762], ["In", 0.4986, 0.7499, 0.3732], ["In", 0.7502, 0.4995, 0.3752], ["P", 0.125, 0.125, 0.3267], ["P", 0.375, 0.375, 0.3267], ["P", 0.125, 0.625, 0.3267], ["P", 0.375, 0.875, 0.3267], ["P", 0.625, 0.125, 0.3267], ["P", 0.875, 0.375, 0.3267], ["P", 0.625, 0.625, 0.3267], ["P", 0.875, 0.875, 0.3267], ["In", 0.0, 0.0, 0.2801], ["In", 0.25, 0.25, 0.2801], ["In", 0.0, 0.5, 0.2801], ["In", 0.25, 0.75, 0.2801], ["In", 0.5, 0.0, 0.2801], ["In", 0.75, 0.25, 0.2801], ["In", 0.5, 0.5, 0.2801], ["In", 0.75, 0.75, 0.2801], ["P", 0.125, 0.375, 0.2334], ["P", 0.375, 0.125, 0.2334], ["P", 0.125, 0.875, 0.2334], ["P", 0.375, 0.625, 0.2334], ["P", 0.625, 0.375, 0.2334], ["P", 0.875, 0.125, 0.2334], ["P", 0.625, 0.875, 0.2334], ["P", 0.875, 0.625, 0.2334], ["In", 0.0, 0.25, 0.1867], ["In", 0.25, 0.0, 0.1867], ["In", 0.0, 0.75, 0.1867], ["In", 0.25, 0.5, 0.1867], ["In", 0.5, 0.25, 0.1867], ["In", 0.75, 0.0, 0.1867], ["In", 0.5, 0.75, 0.1867], ["In", 0.75, 0.5, 0.1867], ["P", 0.125, 0.125, 0.14], ["P", 0.375, 0.375, 0.14], ["P", 0.125, 0.625, 0.14], ["P", 0.375, 0.875, 0.14], ["P", 0.625, 0.125, 0.14], ["P", 0.875, 0.375, 0.14], ["P", 0.625, 0.625, 0.14], ["P", 0.875, 0.875, 0.14], ["In", 0.0012, 0.9972, 0.0945], ["In", 0.2464, 0.2573, 0.0952], ["In", 0.9974, 0.5057, 0.0954], ["In", 0.25, 0.7492, 0.0906], ["In", 0.5053, 0.9954, 0.0957], ["In", 0.7454, 0.2528, 0.0942], ["In", 0.4954, 0.5069, 0.091], ["In", 0.7435, 0.7562, 0.0897], ["P", 0.1346, 0.3952, 0.0486], ["P", 0.3846, 0.1341, 0.0548], ["P", 0.1254, 0.8828, 0.0433], ["P", 0.3735, 0.6302, 0.0384], ["P", 0.6256, 0.3816, 0.046], ["P", 0.8673, 0.1156, 0.0513], ["P", 0.6185, 0.8867, 0.0426], ["P", 0.8774, 0.6251, 0.0466], ["In", 0.9881, 0.2657, 0.0218], ["In", 0.2819, 1.0, 0.0083], ["In", 0.9947, 0.7565, 0.9988], ["In", 0.2329, 0.5236, 0.9895], ["In", 0.5165, 0.2321, 0.0044], ["In", 0.753, 0.0121, 0.9921], ["In", 0.4858, 0.7758, 0.9919], ["In", 0.7735, 0.4804, 0.0005], ["Hf", 0.2344, 0.0133, 0.6478], ["O", 0.5071, 0.4344, 0.6638], ["O", 0.364, 0.486, 0.6005], ["Hf", 0.451, 0.2054, 0.5524], ["O", 0.2276, 0.0481, 0.5852], ["O", 0.5073, 0.7836, 0.8931], ["O", 0.9348, 0.888, 0.7479], ["Hf", 0.5552, 0.4282, 0.5929], ["O", 0.9189, 0.6737, 0.7728], ["O", 0.8617, 0.3354, 0.983], ["O", 0.9704, 0.9704, 0.5349], ["Hf", 0.8357, 0.382, 0.5721], ["O", 0.2429, 0.6397, 0.83], ["O", 0.814, 0.8622, 0.6832], ["O", 0.0088, 0.9616, 0.8652], ["Hf", 0.843, 0.0104, 0.8793], ["O", 0.6437, 0.5041, 0.7488], ["Hf", 0.7738, 0.744, 0.9397], ["Hf", 0.2779, 0.8365, 0.7501], ["O", 0.8171, 0.0092, 0.6036], ["Hf", 0.0067, 0.8881, 0.8047], ["Hf", 0.8046, 0.5401, 0.7548], ["O", 0.2363, 0.813, 0.8944], ["Hf", 0.807, 0.7139, 0.8259], ["Hf", 0.3945, 0.6559, 0.5744], ["O", 0.9249, 0.3984, 0.8929], ["O", 0.8925, 0.396, 0.7497], ["O", 0.5117, 0.293, 0.8662], ["O", 0.7979, 0.1195, 0.7872], ["O", 0.2815, 0.1028, 0.8551], ["O", 0.0832, 0.6633, 0.4962], ["O", 0.6994, 0.7013, 0.7775], ["O", 0.6983, 0.2708, 0.7315], ["Hf", 0.536, 0.6442, 0.7737], ["O", 0.5519, 0.6044, 0.5919], ["O", 0.3907, 0.9155, 0.8507], ["O", 0.244, 0.1686, 0.684], ["O", 0.1089, 0.5186, 0.7455], ["Hf", 0.5025, 0.9429, 0.5864], ["O", 0.806, 0.5316, 0.826], ["O", 0.0529, 0.442, 0.8148], ["Hf", 0.0948, 0.618, 0.8071], ["Hf", 0.3402, 0.3001, 0.658], ["O", 0.8873, 0.2259, 0.6032], ["O", 0.2056, 0.8415, 0.6329], ["O", 0.6842, 0.0828, 0.8668], ["O", 0.7825, 0.7083, 0.6149], ["Hf", 0.2025, 0.2359, 0.9348], ["Hf", 0.1935, 0.4886, 0.6034], ["O", 0.9186, 0.4954, 0.6067], ["O", 0.3098, 0.1204, 0.9587], ["O", 0.402, 0.7668, 0.7843], ["Hf", 0.592, 0.1963, 0.9083], ["O", 0.9306, 0.1628, 0.8705], ["Hf", 0.6374, 0.0602, 0.7902], ["O", 0.4, 0.5922, 0.5187], ["O", 0.3674, 0.8947, 0.9654], ["O", 0.1692, 0.0627, 0.4878], ["Hf", 0.312, 0.9822, 0.9086], ["O", 0.3924, 0.6742, 0.6448], ["O", 0.1512, 0.8415, 0.5405], ["Hf", 0.9793, 0.7906, 0.5236], ["Hf", 0.8893, 0.2518, 0.9258], ["O", 0.4908, 0.3034, 0.9457], ["O", 0.8392, 0.6995, 0.5284], ["O", 0.1251, 0.2791, 0.8791], ["Hf", 0.9742, 0.9549, 0.687], ["O", 0.0823, 0.0461, 0.7959], ["Hf", 0.5325, 0.0685, 0.6796], ["Al", 0.3656, 0.0337, 0.8166], ["Al", 0.1473, 0.7734, 0.5895], ["O", 0.2942, 0.9974, 0.7708], ["O", 0.6886, 0.3349, 0.6127], ["O", 0.3415, 0.8924, 0.6939], ["O", 0.0014, 0.7672, 0.6804], ["O", 0.2368, 0.6979, 0.7084], ["O", 0.3833, 0.8309, 0.5737], ["O", 0.8227, 0.8412, 0.9893], ["O", 0.4816, 0.0512, 0.9053], ["O", 0.4056, 0.0366, 0.6338], ["O", 0.8464, 0.0813, 0.9388], ["Hf", 0.1742, 0.1275, 0.7455], ["O", 0.6102, 0.9139, 0.8166], ["Hf", 0.6924, 0.6639, 0.558], ["O", 0.2933, 0.243, 0.5284], ["O", 0.5055, 0.6263, 0.8347], ["O", 0.1343, 0.4288, 0.5479], ["O", 0.2207, 0.6478, 0.5827], ["O", 0.0012, 0.7258, 0.8451], ["O", 0.0975, 0.5607, 0.6517], ["Hf", 0.4259, 0.4245, 0.9033], ["O", 0.1, 0.551, 0.8828], ["O", 0.0529, 0.2368, 0.9604], ["O", 0.4427, 0.2703, 0.6093], ["Al", 0.3016, 0.7717, 0.6655], ["O", 0.4049, 0.5973, 0.9069], ["O", 0.2842, 0.4642, 0.6804], ["O", 0.4628, 0.2286, 0.6967], ["O", 0.7205, 0.6742, 0.8797], ["O", 0.6311, 0.1328, 0.9702], ["O", 0.0587, 0.1988, 0.5488], ["O", 0.3234, 0.3917, 0.8561], ["O", 0.4503, 0.591, 0.7252], ["O", 0.4257, 0.0333, 0.5279], ["O", 0.5227, 0.3474, 0.5377], ["Hf", 0.5646, 0.3625, 0.7213], ["O", 0.844, 0.6188, 0.6993], ["O", 0.5828, 0.0185, 0.7353], ["Hf", 0.0957, 0.1105, 0.8563], ["Hf", 0.9786, 0.0863, 0.5819], ["Hf", 0.9329, 0.6414, 0.6379], ["Al", 0.1722, 0.2826, 0.5587], ["Hf", 0.5751, 0.9302, 0.8764], ["O", 0.8956, 0.403, 0.5112], ["O", 0.4725, 0.3687, 0.7723], ["Hf", 0.7639, 0.48, 0.887], ["O", 0.5801, 0.099, 0.5745], ["O", 0.9061, 0.8487, 0.4708], ["O", 0.9528, 0.7531, 0.9313], ["O", 0.1546, 0.0622, 0.9135], ["O", 0.2094, 0.3131, 0.6131], ["Hf", 0.3707, 0.7318, 0.8524], ["O", 0.584, 0.9216, 0.6446], ["Hf", 0.7386, 0.8724, 0.6272], ["O", 0.7326, 0.3067, 0.9071], ["O", 0.8391, 0.8802, 0.8303], ["O", 0.7538, 0.2378, 0.5388], ["O", 0.1358, 0.7892, 0.7829], ["Al", 0.8938, 0.7569, 0.72], ["O", 0.0026, 0.7419, 0.5905], ["O", 0.3349, 0.8636, 0.486], ["O", 0.7992, 0.5613, 0.9426], ["O", 0.5959, 0.4932, 0.8991], ["O", 0.6105, 0.693, 0.9553], ["Al", 0.0593, 0.4137, 0.869], ["O", 0.131, 0.6529, 0.9659], ["O", 0.1361, 0.9811, 0.709], ["Al", 0.0393, 0.3922, 0.7629], ["O", 0.4831, 0.1242, 0.8088], ["Al", 0.1751, 0.5638, 0.6991], ["O", 0.2659, 0.2257, 0.7814], ["Hf", 0.1008, 0.7059, 0.9043], ["Hf", 0.2561, 0.972, 0.5298], ["Hf", 0.8549, 0.2132, 0.7414], ["O", 0.6675, 0.135, 0.6586], ["Al", 0.4156, 0.5508, 0.6742], ["O", 0.0519, 0.0199, 0.6337], ["Al", 0.557, 0.641, 0.9001], ["O", 0.0453, 0.2475, 0.7502], ["Hf", 0.7233, 0.1666, 0.6012], ["O", 0.6312, 0.659, 0.4973], ["O", 0.9053, 0.1018, 0.7011], ["Hf", 0.3956, 0.2856, 0.8159], ["O", 0.6335, 0.8352, 0.5717], ["O", 0.7053, 0.4916, 0.5604], ["O", 0.7263, 0.8928, 0.9094], ["O", 0.277, 0.3925, 0.9467]]}, "structure_after_r2scan": {"lattice_angstrom": [[11.81, 0.0, 0.0], [0.0, 11.81, 0.0], [0.0, 0.0, 31.626]], "sites_fractional": [["In", 0.995, 0.9971, 0.4624], ["In", 0.238, 0.2125, 0.461], ["In", 0.0284, 0.4848, 0.4867], ["In", 0.2412, 0.7133, 0.469], ["In", 0.4638, 0.9583, 0.4612], ["In", 0.7733, 0.2844, 0.4759], ["In", 0.5, 0.5427, 0.4694], ["In", 0.7623, 0.7248, 0.4584], ["P", 0.127, 0.3696, 0.4264], ["P", 0.3844, 0.1176, 0.4163], ["P", 0.1219, 0.8622, 0.4187], ["P", 0.3706, 0.6236, 0.4133], ["P", 0.6205, 0.3834, 0.4291], ["P", 0.8692, 0.1377, 0.4247], ["P", 0.6274, 0.8687, 0.4223], ["P", 0.8896, 0.5925, 0.4194], ["In", 0.9986, 0.2513, 0.375], ["In", 0.2428, 0.9903, 0.3738], ["In", 0.9922, 0.7415, 0.3752], ["In", 0.2442, 0.4922, 0.3729], ["In", 0.5082, 0.257, 0.3753], ["In", 0.7504, 0.0031, 0.3758], ["In", 0.5007, 0.7522, 0.3719], ["In", 0.7458, 0.4952, 0.3749], ["P", 0.125, 0.125, 0.3267], ["P", 0.375, 0.375, 0.3267], ["P", 0.125, 0.625, 0.3267], ["P", 0.375, 0.875, 0.3267], ["P", 0.625, 0.125, 0.3267], ["P", 0.875, 0.375, 0.3267], ["P", 0.625, 0.625, 0.3267], ["P", 0.875, 0.875, 0.3267], ["In", 0.0, 0.0, 0.2801], ["In", 0.25, 0.25, 0.2801], ["In", 0.0, 0.5, 0.2801], ["In", 0.25, 0.75, 0.2801], ["In", 0.5, 0.0, 0.2801], ["In", 0.75, 0.25, 0.2801], ["In", 0.5, 0.5, 0.2801], ["In", 0.75, 0.75, 0.2801], ["P", 0.125, 0.375, 0.2334], ["P", 0.375, 0.125, 0.2334], ["P", 0.125, 0.875, 0.2334], ["P", 0.375, 0.625, 0.2334], ["P", 0.625, 0.375, 0.2334], ["P", 0.875, 0.125, 0.2334], ["P", 0.625, 0.875, 0.2334], ["P", 0.875, 0.625, 0.2334], ["In", 0.0, 0.25, 0.1867], ["In", 0.25, 0.0, 0.1867], ["In", 0.0, 0.75, 0.1867], ["In", 0.25, 0.5, 0.1867], ["In", 0.5, 0.25, 0.1867], ["In", 0.75, 0.0, 0.1867], ["In", 0.5, 0.75, 0.1867], ["In", 0.75, 0.5, 0.1867], ["P", 0.125, 0.125, 0.14], ["P", 0.375, 0.375, 0.14], ["P", 0.125, 0.625, 0.14], ["P", 0.375, 0.875, 0.14], ["P", 0.625, 0.125, 0.14], ["P", 0.875, 0.375, 0.14], ["P", 0.625, 0.625, 0.14], ["P", 0.875, 0.875, 0.14], ["In", 0.0012, 0.9973, 0.0937], ["In", 0.2424, 0.2604, 0.0938], ["In", 0.0034, 0.501, 0.0933], ["In", 0.2479, 0.749, 0.0907], ["In", 0.5041, 0.9973, 0.0959], ["In", 0.7463, 0.2515, 0.0939], ["In", 0.4952, 0.5054, 0.0915], ["In", 0.7472, 0.7529, 0.0902], ["P", 0.141, 0.3976, 0.0431], ["P", 0.3817, 0.1325, 0.0537], ["P", 0.1241, 0.8793, 0.0415], ["P", 0.3735, 0.6304, 0.0393], ["P", 0.6223, 0.3781, 0.0453], ["P", 0.8684, 0.1168, 0.0494], ["P", 0.6261, 0.8903, 0.0443], ["P", 0.8795, 0.623, 0.0448], ["In", 0.986, 0.2707, 0.0191], ["In", 0.2823, 0.9959, 0.0073], ["In", 0.9973, 0.7516, 0.9952], ["In", 0.2615, 0.5334, 0.9777], ["In", 0.5171, 0.226, 0.0034], ["In", 0.7559, 0.0099, 0.991], ["In", 0.4854, 0.7846, 0.9985], ["In", 0.7703, 0.4777, 0.0006], ["Hf", 0.226, 0.0065, 0.6433], ["O", 0.5103, 0.4291, 0.6562], ["O", 0.3505, 0.4825, 0.5999], ["Hf", 0.4502, 0.1969, 0.549], ["O", 0.1944, 0.0418, 0.5802], ["O", 0.4992, 0.7497, 0.8827], ["O", 0.9276, 0.8749, 0.7456], ["Hf", 0.5619, 0.414, 0.5893], ["O", 0.919, 0.6572, 0.7691], ["O", 0.8532, 0.3328, 0.9803], ["O", 0.9795, 0.9625, 0.5312], ["Hf", 0.8428, 0.3683, 0.571], ["O", 0.2296, 0.6635, 0.8361], ["O", 0.8076, 0.8539, 0.6798], ["O", 0.0011, 0.9599, 0.8613], ["Hf", 0.836, 0.0051, 0.876], ["O", 0.6361, 0.5001, 0.7389], ["Hf", 0.7739, 0.7377, 0.9374], ["Hf", 0.2567, 0.845, 0.7406], ["O", 0.819, 0.9933, 0.5989], ["Hf", 0.0029, 0.8858, 0.8016], ["Hf", 0.7968, 0.5293, 0.7514], ["O", 0.2101, 0.8365, 0.899], ["Hf", 0.8063, 0.7115, 0.82], ["Hf", 0.3816, 0.6457, 0.5695], ["O", 0.9117, 0.3976, 0.889], ["O", 0.8937, 0.3922, 0.7452], ["O", 0.5057, 0.276, 0.8643], ["O", 0.7779, 0.1257, 0.7812], ["O", 0.2732, 0.0941, 0.8516], ["O", 0.077, 0.6545, 0.4929], ["O", 0.7013, 0.6949, 0.7693], ["O", 0.7101, 0.2772, 0.7151], ["Hf", 0.5341, 0.6408, 0.759], ["O", 0.539, 0.5859, 0.5776], ["O", 0.3845, 0.906, 0.8472], ["O", 0.2381, 0.1592, 0.6797], ["O", 0.1162, 0.5168, 0.7442], ["Hf", 0.4979, 0.933, 0.5804], ["O", 0.7894, 0.5225, 0.8197], ["O", 0.0454, 0.4362, 0.8109], ["Hf", 0.0887, 0.6134, 0.8066], ["Hf", 0.3329, 0.2915, 0.6529], ["O", 0.8908, 0.2105, 0.6011], ["O", 0.2079, 0.8354, 0.6278], ["O", 0.675, 0.067, 0.8614], ["O", 0.7763, 0.6995, 0.6122], ["Hf", 0.1884, 0.2294, 0.9327], ["Hf", 0.1753, 0.4806, 0.6019], ["O", 0.9341, 0.4855, 0.6023], ["O", 0.297, 0.1124, 0.9562], ["O", 0.393, 0.7716, 0.7711], ["Hf", 0.5885, 0.1799, 0.9062], ["O", 0.9201, 0.1599, 0.8669], ["Hf", 0.6289, 0.0436, 0.7879], ["O", 0.3651, 0.6042, 0.5092], ["O", 0.3707, 0.8915, 0.9648], ["O", 0.1657, 0.0604, 0.4822], ["Hf", 0.2998, 0.9795, 0.907], ["O", 0.399, 0.6717, 0.6379], ["O", 0.153, 0.8257, 0.5359], ["Hf", 0.976, 0.7813, 0.5201], ["Hf", 0.8759, 0.2511, 0.9229], ["O", 0.4878, 0.2888, 0.9431], ["O", 0.8356, 0.6886, 0.5243], ["O", 0.1173, 0.2792, 0.8755], ["Hf", 0.9659, 0.9439, 0.6853], ["O", 0.0762, 0.0443, 0.7917], ["Hf", 0.5191, 0.0515, 0.675], ["Al", 0.3592, 0.0257, 0.8142], ["Al", 0.1408, 0.7664, 0.5867], ["O", 0.2896, 0.9962, 0.7672], ["O", 0.6923, 0.3168, 0.6091], ["O", 0.3442, 0.8972, 0.6862], ["O", 0.9959, 0.7589, 0.6776], ["O", 0.2382, 0.6992, 0.701], ["O", 0.3807, 0.8187, 0.5684], ["O", 0.8251, 0.8412, 0.9845], ["O", 0.4796, 0.0359, 0.9022], ["O", 0.395, 0.0355, 0.6232], ["O", 0.8343, 0.0797, 0.9345], ["Hf", 0.1722, 0.1247, 0.7423], ["O", 0.5984, 0.8944, 0.8142], ["Hf", 0.6907, 0.6548, 0.5552], ["O", 0.2916, 0.2381, 0.5253], ["O", 0.4802, 0.6053, 0.8145], ["O", 0.1305, 0.4238, 0.5438], ["O", 0.209, 0.6378, 0.5808], ["O", 0.9914, 0.7277, 0.8399], ["O", 0.0908, 0.5563, 0.6518], ["Hf", 0.423, 0.4063, 0.9016], ["O", 0.0856, 0.551, 0.8744], ["O", 0.0388, 0.2347, 0.9569], ["O", 0.4384, 0.2673, 0.6043], ["Al", 0.3113, 0.7704, 0.6595], ["O", 0.3953, 0.5684, 0.9285], ["O", 0.2781, 0.4551, 0.6755], ["O", 0.4601, 0.2195, 0.689], ["O", 0.7498, 0.668, 0.8767], ["O", 0.6268, 0.1235, 0.9684], ["O", 0.0519, 0.1984, 0.5431], ["O", 0.3317, 0.3952, 0.8497], ["O", 0.441, 0.5819, 0.7143], ["O", 0.4117, 0.0269, 0.5264], ["O", 0.5256, 0.3384, 0.5337], ["Hf", 0.5663, 0.3523, 0.7128], ["O", 0.8397, 0.6094, 0.6951], ["O", 0.5746, 0.0112, 0.7314], ["Hf", 0.0859, 0.1104, 0.8529], ["Hf", 0.9911, 0.0765, 0.5784], ["Hf", 0.9289, 0.6332, 0.6359], ["Al", 0.1681, 0.2783, 0.5539], ["Hf", 0.5681, 0.9105, 0.8746], ["O", 0.8891, 0.3961, 0.5087], ["O", 0.4868, 0.3453, 0.7668], ["Hf", 0.7529, 0.4832, 0.8829], ["O", 0.5812, 0.0883, 0.5666], ["O", 0.8958, 0.8439, 0.4694], ["O", 0.9516, 0.7451, 0.9283], ["O", 0.1424, 0.0663, 0.9096], ["O", 0.202, 0.3041, 0.6087], ["Hf", 0.3799, 0.7311, 0.8333], ["O", 0.5699, 0.9049, 0.6397], ["Hf", 0.7311, 0.8643, 0.624], ["O", 0.7202, 0.3031, 0.9036], ["O", 0.8314, 0.8804, 0.8243], ["O", 0.7591, 0.2258, 0.5361], ["O", 0.1297, 0.7836, 0.7778], ["Al", 0.889, 0.744, 0.7177], ["O", 0.9958, 0.7384, 0.5877], ["O", 0.3301, 0.8636, 0.4817], ["O", 0.7813, 0.5559, 0.9418], ["O", 0.5803, 0.5021, 0.8941], ["O", 0.6026, 0.7027, 0.9561], ["Al", 0.0463, 0.4105, 0.8653], ["O", 0.1363, 0.6486, 0.9592], ["O", 0.1359, 0.9651, 0.7076], ["Al", 0.0397, 0.3904, 0.7587], ["O", 0.4783, 0.1122, 0.8054], ["Al", 0.1773, 0.5626, 0.6971], ["O", 0.2667, 0.2227, 0.7768], ["Hf", 0.1002, 0.7074, 0.9003], ["Hf", 0.2436, 0.9673, 0.5249], ["Hf", 0.8528, 0.2123, 0.7371], ["O", 0.6551, 0.1089, 0.6513], ["Al", 0.4083, 0.5389, 0.663], ["O", 0.0465, 0.0095, 0.6341], ["Al", 0.5268, 0.6317, 0.9154], ["O", 0.0461, 0.2455, 0.7458], ["Hf", 0.7265, 0.1492, 0.5964], ["O", 0.6257, 0.647, 0.4944], ["O", 0.9055, 0.0931, 0.7004], ["Hf", 0.3991, 0.2793, 0.8114], ["O", 0.6316, 0.8258, 0.5673], ["O", 0.7145, 0.4841, 0.5636], ["O", 0.7204, 0.8816, 0.9054], ["O", 0.2725, 0.379, 0.9408]]}, "definitions": "The barrier for holes is the channel's valence edge less the insulator's, and that for electrons is the insulator's conduction edge less the channel's. By our own rule, the glass's valence edge passes over one filled level for every 20 anions, which in oxides usually puts it 0.2 to 0.7 eV under the highest, and with nitrogen can put it further. Its conduction edge passes over up to as many empty levels that are spread over fewer than ten atoms.", "run_times": ["r²SCAN and HSE06 on the channel's crystal in our DFT code (8 atoms): 28 s on 16 vCPUs (AMD EPYC).", "melt, quench and vibrations of the glass with PET-MAD, 6 runs (116 atoms): 1,861 to 2,797 s each on 4 vCPUs (AMD EPYC).", "r²SCAN relaxation of the glass in our DFT code, 6 runs (116 atoms): 190 to 754 s each on 16 vCPUs (AMD EPYC, Intel Xeon).", "levels of the glass in our DFT code, once with HSE06 and twice with dielectric-dependent PBE0, 6 runs (116 atoms): 586 to 992 s each on 16 vCPUs (AMD EPYC, Intel Xeon).", "melt and quench of the insulator on the channel with PET-MAD, 10 runs (245 atoms): 903 to 2,531 s each on 16 vCPUs (AMD EPYC, Intel Xeon).", "r²SCAN relaxation of the stack in our DFT code, 10 runs (245 atoms): 271 to 1,148 s each on 16 vCPUs (AMD EPYC, Intel Xeon)."]}